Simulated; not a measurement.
{"material": "β-Ga₂O₃/β-Al₁.₅In₀.₅O₃ on β-Al₁.₅In₀.₅O₃(001)", "family": "junctions of β-Ga₂O₃'s alloys", "design": {"substrate": "beta-Al1.5In0.5O3", "face": "001", "first": "beta-Ga2O3", "second": "beta-Al1.5In0.5O3"}, "junction": "β-Ga₂O₃/β-Al₁.₅In₀.₅O₃ on β-Al₁.₅In₀.₅O₃(001)", "structure": "β-gallia", "substrate": "β-Al₁.₅In₀.₅O₃", "face": "(001)", "method": {"program": "dft", "version": "0.2.0 for most permittivities and relaxations of superlattices", "settings": "PAW at 520 eV. Each layer is relaxed in r²SCAN as a strained bulk crystal. Its band edges are those of a dielectric-dependent hybrid, which is PBE0 with its share of exact exchange set once to the inverse of the layer's electronic permittivity in r²SCAN. r²SCAN adds the shifts from a finer k-mesh and from spin–orbit coupling. The potentials at the atoms of an r²SCAN superlattice line up the two layers, whose middles are held while the interfaces relax, and the barriers are the mean of its two interfaces'."}, "check_against_measurements": {"summary": "The barrier for electrons was compared with 10 measured junctions of β-(Al,Ga)₂O₃ on β-Ga₂O₃ (Bhuiyan et al., 2020, 2021 and 2023; Wakabayashi et al., 2018), each a valence offset from photoemission plus measured gaps, with up to 52% Al, which was rounded to eighths. Its mean error was 0.07 eV in a value and 0.12 eV in a change between two junctions, but nine of the ten come from one laboratory and are uncertain by 0.15 to 0.2 eV, and four are on (100), which isn't offered here since its calculated value depends by up to 0.2 eV on where the alloy's cell is cut. The barrier for holes, on which the type of alignment rests, failed its check, and the face's effect, alloys with In or more Al, other substrates and the gaps are unchecked.", "properties": {"barrier for electrons": {"bar": "met", "least_change_taken_as_resolved": "0.2 eV"}}, "failed": {"barrier for holes": "an error in a change of 0.133 eV, against a bar of 0.06 and 0.125 for predicting no change"}}, "warnings": "An alloy is one small ordered cell, the interfaces are undoped, and the atoms don't vibrate. Whether a layer could be grown, or would relax its strain, separate or take another structure, is untested.", "definitions": "The barrier for electrons is the second layer's conduction edge less the first's, and that for holes is the first's valence edge less the second's. Of the four methods, the last is the result, and the only one that the check against measurements speaks of. The substrate only sets the lattice in the plane. Strain is positive under tension, against a lattice that in an alloy is interpolated linearly between calculated ones.", "barriers_from_the_first_layer_into_the_second_eV": {"r²SCAN": {"electrons": 0.772, "holes": -0.102}, "HSE06": {"electrons": 0.647, "holes": -0.066}, "dielectric-dependent hybrid": {"electrons": 0.811, "holes": 0.256}, "that hybrid with spin–orbit coupling": {"electrons": 0.811, "holes": 0.256}}, "calculated_alignment": "straddling (type I)", "layers": [{"material": "β-Ga₂O₃", "is_an_ordered_model_of_an_alloy": false, "strains_along_the_cell_vectors_in_the_plane_percent": [0.24, -0.13], "principal_strains_in_the_plane_percent": [-0.13, 0.24], "strain_along_the_growth_percent": -0.07, "mean_bonds_A": {"Ga–O": 1.998, "Ga–O in tetrahedra": 1.844}, "electronic_permittivity_r2scan": 3.77, "share_of_exact_exchange": 0.265, "orbitals_of_the_edges_r2scan": {"valence": {"O 2p": 0.986, "Ga 4p": 0.005, "Ga 3d": 0.007}, "conduction": {"O 2s": 0.318, "O 2p": 0.009, "Ga 4s": 0.66, "Ga 4p": 0.012}}, "gap_eV": {"r²SCAN": 3.019, "HSE06": 4.167, "dielectric-dependent hybrid": 5.037, "that hybrid with spin–orbit coupling": 5.037}, "structure_before_relaxing_A": {"symbols": ["O", "O", "O", "O", "O", "O", "O", "O", "O", "O", "O", "O", "Ga", "Ga", "Ga", "Ga", "Ga", "Ga", "Ga", "Ga"], "cell": [[12.283, 0.0, 0.0], [0.0, 3.035, 0.0], [-1.38619, 0.0, 5.639306]], "positions": [[1.874214, 0.0, 0.620324], [8.015714, 1.5175, 0.620324], [5.736117, 0.0, 1.449302], [11.877617, 1.5175, 1.449302], [9.552276, 0.0, 2.464377], [3.410776, 1.5175, 2.464377], [1.344534, 0.0, 3.174929], [7.486034, 1.5175, 3.174929], [5.160693, 0.0, 4.190004], [-0.980807, 1.5175, 4.190004], [9.022596, 0.0, 5.018982], [2.881096, 1.5175, 5.018982], [7.671516, 0.0, 1.770742], [1.530016, 1.5175, 1.770742], [3.225294, 0.0, 3.868564], [9.366794, 1.5175, 3.868564], [10.893361, 0.0, 1.156058], [4.751861, 1.5175, 1.156058], [0.003449, 0.0, 4.483248], [6.144949, 1.5175, 4.483248]]}, "structure_after_relaxing_A": {"symbols": ["O", "O", "O", "O", "O", "O", "O", "O", "O", "O", "O", "O", "Ga", "Ga", "Ga", "Ga", "Ga", "Ga", "Ga", "Ga"], "cell": [[12.283, 0.0, 0.0], [0.0, 3.035, 0.0], [-1.384437, 0.0, 5.637196]], "positions": [[1.86459, -0.0, 0.613808], [8.00609, 1.5175, 0.613808], [5.743113, -0.0, 1.445921], [11.884613, 1.5175, 1.445921], [9.548714, -0.0, 2.459439], [3.407214, 1.5175, 2.459439], [1.349849, 0.0, 3.177757], [7.491349, 1.5175, 3.177757], [5.15545, -0.0, 4.191275], [-0.98605, 1.5175, 4.191275], [9.033974, 0.0, 5.023388], [2.892474, 1.5175, 5.023388], [7.655692, -0.0, 1.772954], [1.514192, 1.5175, 1.772954], [3.242871, 0.0, 3.864242], [9.384371, 1.5175, 3.864242], [10.888735, -0.0, 1.158656], [4.747235, 1.5175, 1.158656], [0.009829, -0.0, 4.47854], [6.151329, 1.5175, 4.47854]]}}, {"material": "β-Al₁.₅In₀.₅O₃", "is_an_ordered_model_of_an_alloy": true, "strains_along_the_cell_vectors_in_the_plane_percent": [0.0, 0.0], "principal_strains_in_the_plane_percent": [0.0, 0.0], "strain_along_the_growth_percent": 0.66, "mean_bonds_A": {"In–O": 2.14, "Al–O": 1.969, "Al–O in tetrahedra": 1.774}, "electronic_permittivity_r2scan": 3.22, "share_of_exact_exchange": 0.311, "orbitals_of_the_edges_r2scan": {"valence": {"O 2p": 0.969, "Al 3p": 0.02}, "conduction": {"O 2s": 0.282, "O 2p": 0.093, "In 5s": 0.324, "In 5p": 0.02, "Al 3s": 0.274, "Al 3p": 0.008}}, "gap_eV": {"r²SCAN": 3.688, "HSE06": 4.748, "dielectric-dependent hybrid": 6.103, "that hybrid with spin–orbit coupling": 6.105}, "structure_before_relaxing_A": {"symbols": ["O", "O", "O", "O", "O", "O", "O", "O", "O", "O", "O", "O", "In", "Al", "In", "Al", "Al", "Al", "Al", "Al"], "cell": [[12.283, 0.0, 0.0], [0.0, 3.035, 0.0], [-1.299988, 0.0, 5.623701]], "positions": [[1.883696, 0.0, 0.618607], [8.025196, 1.5175, 0.618607], [5.758271, 0.0, 1.445291], [11.899771, 1.5175, 1.445291], [9.589946, 0.0, 2.457557], [3.448446, 1.5175, 2.457557], [1.393066, 0.0, 3.166144], [7.534566, 1.5175, 3.166144], [5.224741, 0.0, 4.17841], [-0.916759, 1.5175, 4.17841], [9.099316, 0.0, 5.005094], [2.957816, 1.5175, 5.005094], [7.698584, 0.0, 1.765842], [1.557084, 1.5175, 1.765842], [3.284428, 0.0, 3.857859], [9.425928, 1.5175, 3.857859], [10.911032, 0.0, 1.152859], [4.769532, 1.5175, 1.152859], [0.07198, 0.0, 4.470842], [6.21348, 1.5175, 4.470842]]}, "structure_after_relaxing_A": {"symbols": ["O", "O", "O", "O", "O", "O", "O", "O", "O", "O", "O", "O", "In", "Al", "In", "Al", "Al", "Al", "Al", "Al"], "cell": [[12.283, 0.0, 0.0], [0.0, 3.035, 0.0], [-1.245511, 0.0, 5.660854]], "positions": [[1.686564, -0.0, 0.547674], [8.065881, 1.5175, 0.523594], [5.5726, -0.0, 1.446389], [11.870953, 1.5175, 1.430601], [9.796638, 0.0, 2.56557], [3.317585, 1.5175, 2.233616], [1.24085, -0.0, 3.095284], [7.719904, 1.5175, 3.427238], [5.464888, 0.0, 4.214465], [-0.833464, 1.5175, 4.230254], [9.350925, 0.0, 5.11318], [2.971608, 1.5175, 5.13726], [7.7164, 0.0, 1.879726], [1.423045, 1.5175, 1.678106], [3.321088, -0.0, 3.781128], [9.614444, 1.5175, 3.982748], [10.989992, 0.0, 1.194553], [4.70456, 1.5175, 1.128054], [0.047496, -0.0, 4.466301], [6.332928, 1.5175, 4.5328]]}}], "superlattice": {"thicknesses_A": {"β-Al₁.₅In₀.₅O₃": 14.2, "β-Ga₂O₃": 14.1}, "atoms_held": [1, 4, 7, 10, 13, 16, 19, 21, 23, 25, 26, 28, 31, 34, 37, 39, 41, 44, 46, 48, 51, 53, 54, 56, 58, 60, 63, 66, 69, 72, 75, 78, 80, 82, 85, 88, 91, 93, 95, 98], "structure_before_relaxing_A": {"symbols": ["O", "O", "O", "O", "O", "O", "O", "O", "O", "O", "O", "O", "O", "O", "O", "O", "O", "O", "O", "O", "O", "O", "O", "O", "O", "O", "O", "O", "O", "O", "In", "In", "In", "Al", "Al", "Al", "In", "In", "Al", "Al", "Al", "Al", "Al", "Al", "Al", "Al", "Al", "Al", "Al", "Al", "O", "O", "O", "O", "O", "O", "O", "O", "O", "O", "O", "O", "O", "O", "O", "O", "O", "O", "O", "O", "O", "O", "O", "O", "O", "O", "O", "O", "O", "O", "Ga", "Ga", "Ga", "Ga", "Ga", "Ga", "Ga", "Ga", "Ga", "Ga", "Ga", "Ga", "Ga", "Ga", "Ga", "Ga", "Ga", "Ga", "Ga", "Ga"], "cell": [[12.283, 0.0, 0.0], [0.0, 3.035, 0.0], [5.70813, 0.0, 28.245125]], "positions": [[1.686564, 0.0, 0.547674], [12.724053, 0.0, 6.208528], [11.478542, 0.0, 11.869382], [8.065881, 1.5175, 0.523594], [6.82037, 1.5175, 6.184448], [5.574859, 1.5175, 11.845302], [5.5726, 0.0, 1.446389], [4.327089, 0.0, 7.107243], [3.081578, 0.0, 12.768097], [11.870953, 1.5175, 1.430601], [10.625442, 1.5175, 7.091455], [9.379931, 1.5175, 12.752309], [9.796638, 0.0, 2.56557], [8.551127, 0.0, 8.226424], [7.305616, 0.0, 13.887278], [3.317585, 1.5175, 2.233616], [2.072074, 1.5175, 7.89447], [13.109563, 1.5175, 13.555324], [1.24085, 0.0, 3.095284], [12.278339, 0.0, 8.756138], [7.719904, 1.5175, 3.427238], [6.474393, 1.5175, 9.088092], [5.464888, 0.0, 4.214465], [4.219377, 0.0, 9.875319], [11.449536, 1.5175, 4.230254], [10.204025, 1.5175, 9.891108], [9.350925, 0.0, 5.11318], [8.105414, 0.0, 10.774034], [2.971608, 1.5175, 5.13726], [14.009097, 1.5175, 10.798114], [7.7164, 0.0, 1.879726], [6.470889, 0.0, 7.54058], [5.225378, 0.0, 13.201434], [1.423045, 1.5175, 1.678106], [12.460534, 1.5175, 7.33896], [11.215023, 1.5175, 12.999814], [3.321088, 0.0, 3.781128], [2.075577, 0.0, 9.441982], [9.614444, 1.5175, 3.982748], [8.368933, 1.5175, 9.643602], [10.989992, 0.0, 1.194553], [9.744481, 0.0, 6.855407], [8.49897, 0.0, 12.516261], [4.70456, 1.5175, 1.128054], [3.459049, 1.5175, 6.788908], [14.496538, 1.5175, 12.449762], [12.330496, 0.0, 4.466301], [11.084985, 0.0, 10.127155], [6.332928, 1.5175, 4.5328], [5.087417, 1.5175, 10.193654], [10.341594, 0.0, 17.584541], [8.957157, 0.0, 23.221737], [4.200094, 1.5175, 17.584541], [15.098657, 1.5175, 23.221737], [14.220117, 0.0, 18.416654], [12.83568, 0.0, 24.05385], [8.078617, 1.5175, 18.416654], [6.69418, 1.5175, 24.05385], [5.742718, 0.0, 19.430172], [16.641281, 0.0, 25.067368], [11.884218, 1.5175, 19.430172], [10.499781, 1.5175, 25.067368], [11.21129, 0.0, 14.511294], [9.826853, 0.0, 20.14849], [8.442416, 0.0, 25.785686], [5.06979, 1.5175, 14.511294], [15.968353, 1.5175, 20.14849], [14.583916, 1.5175, 25.785686], [15.016891, 0.0, 15.524812], [13.632454, 0.0, 21.162008], [12.248017, 0.0, 26.799204], [8.875391, 1.5175, 15.524812], [7.490954, 1.5175, 21.162008], [6.106517, 1.5175, 26.799204], [6.612415, 0.0, 16.356925], [5.227978, 0.0, 21.994121], [16.126541, 0.0, 27.631317], [12.753915, 1.5175, 16.356925], [11.369478, 1.5175, 21.994121], [9.985041, 1.5175, 27.631317], [3.849696, 0.0, 18.743687], [14.748259, 0.0, 24.380883], [9.991196, 1.5175, 18.743687], [8.606759, 1.5175, 24.380883], [13.104312, 0.0, 15.197779], [11.719875, 0.0, 20.834975], [10.335438, 0.0, 26.472171], [6.962812, 1.5175, 15.197779], [5.578375, 1.5175, 20.834975], [16.476938, 1.5175, 26.472171], [7.082739, 0.0, 18.129389], [5.698302, 0.0, 23.766585], [13.224239, 1.5175, 18.129389], [11.839802, 1.5175, 23.766585], [9.87127, 0.0, 15.812077], [8.486833, 0.0, 21.449273], [7.102396, 0.0, 27.086469], [3.72977, 1.5175, 15.812077], [14.628333, 1.5175, 21.449273], [13.243896, 1.5175, 27.086469]]}, "structure_after_relaxing_A": {"symbols": ["O", "O", "O", "O", "O", "O", "O", "O", "O", "O", "O", "O", "O", "O", "O", "O", "O", "O", "O", "O", "O", "O", "O", "O", "O", "O", "O", "O", "O", "O", "In", "In", "In", "Al", "Al", "Al", "In", "In", "Al", "Al", "Al", "Al", "Al", "Al", "Al", "Al", "Al", "Al", "Al", "Al", "O", "O", "O", "O", "O", "O", "O", "O", "O", "O", "O", "O", "O", "O", "O", "O", "O", "O", "O", "O", "O", "O", "O", "O", "O", "O", "O", "O", "O", "O", "Ga", "Ga", "Ga", "Ga", "Ga", "Ga", "Ga", "Ga", "Ga", "Ga", "Ga", "Ga", "Ga", "Ga", "Ga", "Ga", "Ga", "Ga", "Ga", "Ga"], "cell": [[12.283, 0.0, 0.0], [0.0, 3.035, 0.0], [5.70813, 0.0, 28.245125]], "positions": [[1.735513, 0.0, 0.643116], [12.724053, 0.0, 6.208528], [11.515701, 0.0, 11.877276], [8.077794, 1.5175, 0.49104], [6.82037, 1.5175, 6.184448], [5.587377, 1.5175, 11.81416], [5.54559, 0.0, 1.407244], [4.327089, 0.0, 7.107243], [3.030741, 0.0, 12.723571], [11.877136, 1.5175, 1.418409], [10.625442, 1.5175, 7.091455], [9.416767, 1.5175, 12.787573], [9.786171, 0.0, 2.567075], [8.551127, 0.0, 8.226424], [7.254444, 0.0, 13.799251], [3.334157, 1.5175, 2.237169], [2.072074, 1.5175, 7.89447], [13.118455, 1.5175, 13.685388], [1.247684, 0.0, 3.115368], [12.278339, 0.0, 8.756138], [7.70921, 1.5175, 3.406607], [6.474393, 1.5175, 9.088092], [5.471277, 0.0, 4.215492], [4.219377, 0.0, 9.875319], [11.448933, 1.5175, 4.218636], [10.204025, 1.5175, 9.891108], [9.350925, 0.0, 5.11318], [8.126184, 0.0, 10.773565], [2.971608, 1.5175, 5.13726], [13.968534, 1.5175, 10.803929], [7.696569, 0.0, 1.843169], [6.470889, 0.0, 7.54058], [5.141948, 0.0, 13.133361], [1.426262, 1.5175, 1.742738], [12.460534, 1.5175, 7.33896], [11.277246, 1.5175, 13.018497], [3.349244, 0.0, 3.781224], [2.075577, 0.0, 9.441982], [9.603325, 1.5175, 3.975438], [8.368933, 1.5175, 9.643602], [10.978016, 0.0, 1.207099], [9.744481, 0.0, 6.855407], [8.525597, 0.0, 12.506302], [4.683114, 1.5175, 1.062863], [3.459049, 1.5175, 6.788908], [14.431155, 1.5175, 12.479951], [12.330496, 0.0, 4.466301], [11.094646, 0.0, 10.131387], [6.332928, 1.5175, 4.5328], [5.081497, 1.5175, 10.178759], [10.36868, 0.0, 17.589259], [8.957157, 0.0, 23.221737], [4.17552, 1.5175, 17.588617], [15.098657, 1.5175, 23.221737], [14.220117, 0.0, 18.416654], [12.843645, 0.0, 24.065744], [8.078617, 1.5175, 18.416654], [6.696401, 1.5175, 24.031899], [5.742718, 0.0, 19.430172], [16.646259, 0.0, 25.085258], [11.884218, 1.5175, 19.430172], [10.488814, 1.5175, 25.052562], [11.151411, 0.0, 14.412978], [9.826853, 0.0, 20.14849], [8.430596, 0.0, 25.783854], [5.056734, 1.5175, 14.652849], [15.968353, 1.5175, 20.14849], [14.607392, 1.5175, 25.793422], [14.944217, 0.0, 15.480527], [13.632454, 0.0, 21.162008], [12.211891, 0.0, 26.776734], [8.919732, 1.5175, 15.570231], [7.490954, 1.5175, 21.162008], [6.118181, 1.5175, 26.757924], [6.660066, 0.0, 16.358255], [5.227978, 0.0, 21.994121], [16.217696, 0.0, 27.730657], [12.721462, 1.5175, 16.316406], [11.369478, 1.5175, 21.994121], [9.974722, 1.5175, 27.616603], [3.849696, 0.0, 18.743687], [14.778061, 0.0, 24.382025], [9.991196, 1.5175, 18.743687], [8.594363, 1.5175, 24.372042], [13.011963, 0.0, 15.120571], [11.719875, 0.0, 20.834975], [10.306041, 0.0, 26.444031], [7.035767, 1.5175, 15.213713], [5.578375, 1.5175, 20.834975], [16.483446, 1.5175, 26.538809], [7.090188, 0.0, 18.132883], [5.698302, 0.0, 23.766585], [13.208132, 1.5175, 18.104956], [11.839802, 1.5175, 23.766585], [9.908749, 0.0, 15.809495], [8.486833, 0.0, 21.449273], [7.087203, 0.0, 27.091766], [3.638245, 1.5175, 15.850894], [14.628333, 1.5175, 21.449273], [13.214794, 1.5175, 27.011987]]}}, "run_times": ["r²SCAN relaxation of a strained layer in the DFT code (20 atoms): 29 s on 16 vCPUs (AMD EPYC).", "r²SCAN bands and permittivity of a strained layer in the DFT code (20 atoms): 76 s on 16 vCPUs (AMD EPYC).", "r²SCAN, HSE06, dielectric-dependent hybrid and spin–orbit levels of a strained layer in the DFT code (20 atoms): 64 s on 16 vCPUs (AMD EPYC).", "r²SCAN relaxation of a strained layer in the DFT code (20 atoms): 17 s on 16 vCPUs (AMD EPYC).", "r²SCAN bands and permittivity of a strained layer in the DFT code (20 atoms): 182 s on 16 vCPUs (AMD EPYC).", "r²SCAN, HSE06, dielectric-dependent hybrid and spin–orbit levels of a strained layer in the DFT code (20 atoms): 105 s on 16 vCPUs (Intel Xeon).", "r²SCAN relaxation of the superlattice (100 atoms): 101 s on 16 vCPUs (AMD EPYC)."]}